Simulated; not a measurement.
{"film": "amorphous Hf₂Si₂O₅N₂", "guest": "Ge", "method": "Plane-wave PAW DFT in our DFT code, at Γ, in fixed periodic cells with one added atom of the guest. Many starts were proposed by a learned potential, and r²SCAN found every structure here, with a cutoff of 330 eV, coarse grids and a held total spin. Energies are single points at those structures, with a free spin and the program's search for lower electronic states, in r²SCAN, r²SCAN+rVV10 and PBEsol at 570 eV, and in HSE06 and DD-PBE0 at 510 eV. (The cutoffs are smooth, and the program's warnings quote their upper ends, 10% higher.) Another method may prefer another site, spin or path than r²SCAN's. DD-PBE0 is PBE0 with 1/ε∞ of exact exchange, here 0.27. A full shell with a wide gap was tested for a magnetic state only in r²SCAN. There is no spin–orbit coupling, and no thermal or zero-point term. A cell's highest filled and lowest empty Kohn–Sham levels are given where they lie at the guest, shifted for its images, which can put them outside the gap.", "cells": "The film is modelled by 6 periodic cells, with no surface, which were chosen from 12 for a low energy, a wide gap and few dangling bonds. First the learned potential PET-MAD-S 1.6 quenched them from the melt at a median rate of about 70 K/ps, with springs to keep hot anions from pairing. r²SCAN, in an earlier build of our DFT code, then aged each by keeping whichever of over 100 local disturbances lowered it, and r²SCAN+rVV10 relaxed it to zero stress. This record uses 2 of them.", "check_against_measurements": "We found no measured energy of solution or charge level to check these against. Ten ions' bonds in silica, two silicate glasses and As₂Se₃ were a mean of 3.7% from those in X-ray absorption, and mostly too long, which missed our mark of 3%. The measured ions have compensating charges nearby, which these lack, and six are in a glass of another composition.", "known_errors": "Cells scatter by a median 0.14 eV, and in 10 trials another seed's first search moved the stablest energy by a mean of 0.15 eV (each about 6% of a typical one), and at worst by 0.65 eV. In cells four times as large, 9 energies at charge +1 moved by a mean of 0.02 eV (about 1%), 16 at +2 by 0.10 eV (2%), and 10 at higher charges by 0.25 eV (5%), and at worst by 0.53 eV. About a tenth of charged sites have a potential that is centred away from the guest, and can be further off. VASP's r²SCAN, at the same structures, differed from 21 energies of solution by a mean of 0.04 eV (1.5%). A search twice as hard found a site over 0.1 eV lower for 16 of 81 charges, and ended that much higher for 3. Real films have rarer and deeper sites, and other defects, than a few small cells do, and their density may differ.", "film_alone": {"atoms_in_a_cell": {"Hf": 20, "N": 20, "O": 50, "Si": 20}, "density_g_per_cm3": 6.31, "r²SCAN_permittivity_at_Γ_as_a_median_of_three_cells": {"static": 11.9, "optical": 3.76}, "gap_at_Γ_eV": {"r²SCAN": 3.48, "r²SCAN+rVV10": 3.44, "PBEsol": 3.03, "HSE06": 4.38, "DD-PBE0": 5.3}}, "definitions": "An energy of solution is that of moving one atom from its own crystal (diamond-type Ge, relaxed in each semilocal method on a dense mesh), or from the vacuum, to the lowest site found in a cell. Any electrons go to or from the middle of that method's gap. A real contact sets another Fermi level, and each eV higher adds the charge × 1 eV, so a negative energy needn't mean that the metal dissolves. A charge is the whole cell's, and needn't be the guest's oxidation state. Its images are corrected by Kumagai and Oba's scheme. Charges from 0 to +4 were tried. A learned potential relaxed over 100 starts in a cell, in its voids and its bonds, and at each charge r²SCAN relaxed the lowest few and some others. The guest replaces no atom, so a slow reaction with the film could end lower. A charge has values only if r²SCAN leaves no loose electron, hole or spin in the film in at least half of the cells, though the film's own bonds may take up or give a pair of electrons. A level under 0 or over the gap lies in a band. Two of the film's atoms count as bonded up to 0.33 Å over their covalent radii's sum, unless both are Si, Ge, B or P and they share two or more N, O or C neighbours. A bond is listed as broken or made only if their distance also changes by over 0.5 Å, and a metal's contacts with metals, Si or Ge aren't listed.", "stablest_charge_at_mid-gap": {"r²SCAN": "+2", "r²SCAN+rVV10": "+2", "PBEsol": "+2", "HSE06": "+2", "DD-PBE0": "+2"}, "its_mean_energy_of_solution_eV": {"from_its_crystal": {"r²SCAN": 1.22, "r²SCAN+rVV10": 0.96, "PBEsol": 0.92}, "from_the_free_atom": {"r²SCAN": -2.66, "r²SCAN+rVV10": -3.1, "PBEsol": -3.23, "HSE06": -2.74, "DD-PBE0": -2.82}}, "references'_moments_μB": {"the_free_atom": 2.0}, "mean_charge_levels_over_the_valence_edge_eV": {"r²SCAN": {"+4/+2": 0.65, "+2/0": 2.23}, "r²SCAN+rVV10": {"+4/+2": 0.64, "+2/0": 2.22}, "PBEsol": {"+4/+2": 0.45, "+2/0": 2.01}, "HSE06": {"+4/+2": 1.29, "+2/0": 2.85}, "DD-PBE0": {"+4/+2": 1.77, "+2/0": 3.34}}, "methods_agree_on": {"the_stablest_charge": true, "the_sign_from_its_crystal": true, "the_sign_from_the_free_atom": true}, "by_charge": {"0": {"mean_from_its_crystal_eV": {"r²SCAN": 2.2, "r²SCAN+rVV10": 1.97, "PBEsol": 1.91}, "mean_from_the_free_atom_eV": {"r²SCAN": -1.68, "r²SCAN+rVV10": -2.09, "PBEsol": -2.23, "HSE06": -1.43, "DD-PBE0": -1.44}, "r²SCAN_lowest_sites": {"cell 1": {"from_its_crystal_eV": 2.5, "film's_bonds_changed": {"broken": {"Hf–O": 1}}, "neighbours_Å": "N 1.96, O 2.15, O 2.40, Hf 2.76, Hf 2.98", "guest's_Bader_charge_e": 0.26, "cell's_moment_μB": 0, "highest_filled_level": {"over_the_film's_valence_edge_eV": 1.26, "share_on_the_guest": 0.37}, "atoms_within_3.6_Å_of_the_guest_xyz": "N 0.32 1.12 -1.58; O -0.78 1.51 1.32; O 0.25 -1.77 -1.60; O -0.65 -2.52 0.71; Hf -1.74 -1.82 -1.13; Si 1.77 1.87 -1.06; N 1.79 2.09 0.62; Hf 2.76 0.33 1.06; Si 0.38 2.69 1.31; Hf -2.46 0.26 1.75; Hf 1.31 -2.82 -0.08; O 2.12 -1.50 1.84; Hf 0.25 -0.40 -3.20; O -2.04 -0.38 -2.50; O -3.22 -0.57 0.12; O 3.18 0.96 -1.12"}, "cell 2": {"from_its_crystal_eV": 1.89, "film's_bonds_changed": {"broken": {"Hf–O": 2}, "made": {"Hf–O": 2}}, "neighbours_Å": "O 2.04, O 2.08, O 2.34, Hf 2.72", "guest's_Bader_charge_e": 0.36, "cell's_moment_μB": 0, "highest_filled_level": {"over_the_film's_valence_edge_eV": 1.99, "share_on_the_guest": 0.45}, "atoms_within_3.6_Å_of_the_guest_xyz": "O -0.84 1.82 -0.39; O 1.36 1.44 0.61; O 1.77 -1.32 0.78; Hf 2.26 -0.61 -1.38; Hf 0.26 -2.64 1.37; O -1.15 1.63 2.26; Si -2.13 1.86 -1.36; O -2.87 0.43 -1.24; Hf -0.02 2.93 1.33; O 1.05 -0.44 -3.34"}}}, "+1": {"mean_from_its_crystal_eV": {"r²SCAN": 1.78, "r²SCAN+rVV10": 1.52, "PBEsol": 1.5}, "mean_from_the_free_atom_eV": {"r²SCAN": -2.09, "r²SCAN+rVV10": -2.54, "PBEsol": -2.65, "HSE06": -1.95, "DD-PBE0": -2.0}, "r²SCAN_lowest_sites": {"cell 1": {"from_its_crystal_eV": 2.31, "charge_correction_in_that_eV": 0.13, "film's_bonds_changed": "none", "neighbours_Å": "N 1.97, O 2.10", "guest's_Bader_charge_e": 0.82, "cell's_moment_μB": 1.0, "guest's_Hirshfeld_moment_μB": 0.44, "highest_filled_level": {"over_the_film's_valence_edge_eV": 1.5, "share_on_the_guest": 0.44}, "atoms_within_3.6_Å_of_the_guest_xyz": "N 1.67 0.16 -1.03; O -0.75 -1.25 -1.51; O 0.15 0.48 2.59; O -1.91 -1.50 1.31; O -0.57 1.97 -1.94; Hf -0.38 -2.79 -0.18; O -2.73 0.81 -0.63; Si 2.92 0.82 -0.08; N 2.59 0.60 1.56; Si 1.43 1.46 2.44; O 1.58 -2.73 -0.65; Hf 1.70 -1.49 -2.38; Hf 1.42 1.71 -2.46; Si -2.15 1.76 -1.85; Hf -1.32 -0.76 3.10; O 1.32 2.86 1.63"}, "cell 2": {"from_its_crystal_eV": 1.26, "charge_correction_in_that_eV": 0.1, "film's_bonds_changed": {"broken": {"Hf–O": 2}, "made": {"Hf–O": 2}}, "neighbours_Å": "O 1.93, O 1.93, Hf 2.88", "guest's_Bader_charge_e": 0.84, "cell's_moment_μB": 1.0, "guest's_Hirshfeld_moment_μB": 0.43, "highest_filled_level": {"over_the_film's_valence_edge_eV": 1.32, "share_on_the_guest": 0.43}, "lowest_empty_level": {"over_the_film's_valence_edge_eV": 2.65, "share_on_the_guest": 0.38}, "atoms_within_3.6_Å_of_the_guest_xyz": "O 1.38 1.22 0.56; O -0.73 1.69 -0.57; O 1.78 -1.54 0.75; O -1.05 1.24 1.98; Hf 2.34 -0.85 -1.45; Si -2.08 1.67 -1.47; O -2.79 0.23 -1.28; Hf 0.03 2.80 1.32; Hf 0.39 -2.94 1.34; O 2.68 1.15 -2.06; O 1.09 -0.66 -3.34"}}}, "+2": {"mean_from_its_crystal_eV": {"r²SCAN": 1.22, "r²SCAN+rVV10": 0.96, "PBEsol": 0.92}, "mean_from_the_free_atom_eV": {"r²SCAN": -2.66, "r²SCAN+rVV10": -3.1, "PBEsol": -3.23, "HSE06": -2.74, "DD-PBE0": -2.82}, "r²SCAN_lowest_sites": {"cell 1": {"from_its_crystal_eV": 1.79, "charge_correction_in_that_eV": 0.36, "film's_bonds_changed": {"broken": {"Si–N": 1, "Si–O": 1}, "made": {"Hf–O": 1, "Si–N": 1, "Si–O": 1}}, "neighbours_Å": "O 1.87, N 1.92", "guest's_Bader_charge_e": 1.29, "cell's_moment_μB": 0, "atoms_within_3.6_Å_of_the_guest_xyz": "O 0.31 -0.31 1.82; N -0.85 -1.66 -0.44; O -0.30 -0.34 -2.57; O -1.03 1.98 1.37; Si -0.22 -1.86 -2.00; O -1.57 1.93 -1.76; Si 0.10 -1.73 2.67; Si -0.75 1.13 -2.92; Hf 0.49 1.87 2.58; O 2.26 -2.05 1.19; O 3.33 0.76 0.52; N 1.39 -2.45 -2.02"}, "cell 2": {"from_its_crystal_eV": 0.65, "charge_correction_in_that_eV": 0.44, "film's_bonds_changed": {"broken": {"Hf–O": 3}, "made": {"Hf–O": 3}}, "neighbours_Å": "O 1.87, O 1.93, O 1.93, Hf 3.43", "guest's_Bader_charge_e": 1.33, "cell's_moment_μB": 0, "atoms_within_3.6_Å_of_the_guest_xyz": "O 1.43 1.14 0.36; O -0.87 0.79 1.53; O -0.61 1.63 -0.83; O 1.70 -1.56 1.27; Hf 0.14 2.74 1.10; O -2.66 0.15 -1.46; Si -1.96 1.58 -1.71; Si -2.14 0.62 2.56; Hf 0.58 -3.15 1.19; Hf 2.67 -0.93 -1.94"}}}, "+3": {"mean_from_its_crystal_eV": {"r²SCAN": 3.03, "r²SCAN+rVV10": 2.74, "PBEsol": 2.62}, "mean_from_the_free_atom_eV": {"r²SCAN": -0.84, "r²SCAN+rVV10": -1.32, "PBEsol": -1.53, "HSE06": -0.95, "DD-PBE0": -1.03}, "r²SCAN_lowest_sites": {"cell 1": {"from_its_crystal_eV": 3.48, "charge_correction_in_that_eV": 0.99, "film's_bonds_changed": {"broken": {"Hf–O": 2, "Hf–N": 1}, "made": {"Hf–O": 4}}, "neighbours_Å": "N 1.89, O 1.92, N 1.99, O 2.29", "guest's_Bader_charge_e": 1.7, "cell's_moment_μB": 1.0, "guest's_Hirshfeld_moment_μB": 0.4, "highest_filled_level": {"over_the_film's_valence_edge_eV": 0.3, "share_on_the_guest": 0.36}, "lowest_empty_level": {"over_the_film's_valence_edge_eV": 1.55, "share_on_the_guest": 0.35}, "atoms_within_3.6_Å_of_the_guest_xyz": "N 0.71 1.75 0.03; O -1.49 -0.17 1.20; N -1.11 -0.11 -1.65; O 1.16 -1.53 1.25; Si -1.34 -1.87 -1.82; O 0.06 -2.66 -1.28; Si -0.14 2.88 0.97; O 1.52 0.76 2.54; Si -0.73 1.24 -2.76; Hf 2.68 1.34 0.97; O 2.24 -1.22 -1.94; Hf -3.20 -0.13 -0.25; O -1.14 2.19 2.08; O 0.97 0.96 -2.98; Si -2.12 0.88 2.34; O 3.00 1.05 -1.04; O -2.80 1.75 -0.77; N -2.58 -2.18 -0.74; Hf 1.20 -3.23 0.42"}, "cell 2": {"from_its_crystal_eV": 2.59, "charge_correction_in_that_eV": 0.92, "film's_bonds_changed": {"broken": {"Hf–O": 4}, "made": {"Hf–O": 3}}, "neighbours_Å": "O 1.86, O 1.92, O 1.95, Hf 3.42", "guest's_Bader_charge_e": 1.34, "cell's_moment_μB": 1.0, "atoms_within_3.6_Å_of_the_guest_xyz": "O 1.42 1.15 0.37; O -0.88 0.77 1.52; O -0.60 1.67 -0.82; O 1.67 -1.55 1.27; Hf 0.09 2.74 1.11; O -2.63 0.17 -1.42; Si -1.95 1.61 -1.69; Si -2.16 0.61 2.56; Hf 2.67 -0.95 -1.92; Hf 0.56 -3.15 1.22"}}}, "+4": {"mean_from_its_crystal_eV": {"r²SCAN": 3.39, "r²SCAN+rVV10": 3.11, "PBEsol": 3.04}, "mean_from_the_free_atom_eV": {"r²SCAN": -0.48, "r²SCAN+rVV10": -0.94, "PBEsol": -1.11, "HSE06": -0.94, "DD-PBE0": -1.06}, "r²SCAN_lowest_sites": {"cell 1": {"from_its_crystal_eV": 3.49, "charge_correction_in_that_eV": 1.73, "film's_bonds_changed": {"broken": {"Hf–O": 4, "Hf–N": 2}, "made": {"Hf–O": 4, "Hf–N": 1}}, "neighbours_Å": "O 1.78, N 1.81, O 1.85, N 1.89", "guest's_Bader_charge_e": 2.32, "cell's_moment_μB": 0, "atoms_within_3.6_Å_of_the_guest_xyz": "O 1.05 -1.25 0.71; N 0.76 1.64 -0.01; O -1.44 -0.19 1.14; N -0.87 -0.18 -1.67; Si -0.06 2.85 0.84; Si -1.22 -1.92 -1.93; O 1.64 0.80 2.42; O 0.17 -2.72 -1.44; O -1.06 2.19 1.97; Si -0.62 1.23 -2.84; Hf -3.15 -0.16 -0.39; Si -2.08 0.91 2.25; Hf 2.77 1.51 0.81; O -2.63 1.69 -0.91; O 2.38 -1.14 -2.12; N -2.50 -2.20 -0.87; Hf 1.39 -3.16 0.30; O 1.05 0.97 -3.16; O 3.09 1.23 -1.20"}, "cell 2": {"from_its_crystal_eV": 3.3, "charge_correction_in_that_eV": 2.03, "film's_bonds_changed": {"broken": {"Hf–O": 4}, "made": {"Hf–O": 2}}, "neighbours_Å": "O 1.71, O 1.72, O 1.72, O 1.82", "guest's_Bader_charge_e": 2.47, "cell's_moment_μB": 0, "atoms_within_3.6_Å_of_the_guest_xyz": "O 0.20 1.02 1.36; O -1.62 -0.57 -0.05; O 0.53 0.85 -1.40; O 1.24 -1.34 -0.05; O -1.20 2.57 -0.31; Si 1.27 -2.32 1.34; Hf 2.17 -0.69 -2.03; N 0.54 -1.49 2.63; Hf -2.64 1.51 0.62; Hf -0.20 0.43 3.21; O -2.25 0.28 2.40; Hf 1.94 2.57 -0.86; Hf -2.27 -2.42 -0.68; O -2.74 1.12 -1.73; Hf -1.15 2.27 -2.49"}}}}, "notes_on_the_results": {"doubts": ["At charge +3 in cell 2, in r²SCAN, r²SCAN+rVV10, PBEsol, HSE06 and DD-PBE0, a hole lies in the film, or in a new bond between its anions."]}, "run_times": ["the guest's starting places, by geometry alone, 2 runs: 13 s each on 4 vCPUs (AMD EPYC 9755).", "relaxations with a learned potential, and not DFT, 20 runs (111 atoms): 6 to 22 s each on one shared H100.", "relaxations at each charge, in r²SCAN at the searches' cutoff, in our DFT code, 2 runs (111 atoms): 127 to 153 s each on one H100.", "single points in r²SCAN, then r²SCAN+rVV10, then PBEsol, with the search for lower states, in our DFT code, 12 runs (110 to 111 atoms): 100 to 610 s each on 8 vCPUs (AMD EPYC, AMD EPYC 9755).", "single points in HSE06, then DD-PBE0, with the search for lower states, in our DFT code, 2 runs (110 atoms): 17 to 23 s each on one H200.", "single points in HSE06, then DD-PBE0, with the search for lower states, in our DFT code, 10 runs (111 atoms): 20 to 53 s each on one H100.", "relaxations of the film with the guest taken out, in r²SCAN at the searches' cutoff, in our DFT code, 2 runs (110 atoms): 714 to 833 s each on 4 vCPUs (AMD EPYC 9755).", "single points in r²SCAN, with the search for lower states, in our DFT code, 2 runs (110 atoms): 113 to 271 s each on 8 vCPUs (AMD EPYC 9755).", "the free atom in r²SCAN, in our DFT code (1 atoms): 193 s on 8 vCPUs (AMD EPYC).", "the free atom in r²SCAN+rVV10, in our DFT code (1 atoms): 156 s on 8 vCPUs (AMD EPYC).", "the free atom in PBEsol, in our DFT code (1 atoms): 48 s on 8 vCPUs (AMD EPYC).", "the free atom in HSE06, in our DFT code (1 atoms): 116 s on 8 vCPUs (AMD EPYC).", "the free atom in DD-PBE0, in our DFT code (1 atoms): 61 s on 8 vCPUs (AMD EPYC).", "the guest's own crystal, relaxed in r²SCAN, in our DFT code (2 atoms): 9 s on 8 vCPUs (AMD EPYC).", "the guest's own crystal, relaxed in r²SCAN+rVV10, in our DFT code (2 atoms): 16 s on 8 vCPUs (AMD EPYC).", "the guest's own crystal, relaxed in PBEsol, in our DFT code (2 atoms): 8 s on 8 vCPUs (AMD EPYC)."]}